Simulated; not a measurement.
{"subject": "A step of wet etching: the Ge–Si bond of GeH₂(SiH₃)–SiH₃, attacked in water by H₂O₂, as an oxidant, with 4 further water molecules", "context": "The cluster is a free molecule that stands for one site of SiGe, with no lattice to hold it. The etchant is met in peroxide baths. Clusters and etchants are crossed systematically, so this needn't be a workable etch, and one step's rate isn't a film's etch rate.", "cluster_smiles": "[SiH3][GeH2:1][SiH3:2]", "etchant_smiles": "[OH:3][OH:4]", "numbered_atoms": "1 is the centre, 2 leaves it, and 3 or an atom like it attacks, and parts from 4. Protons on N, O, S and halogens are free to move, so the names are of the starting forms.", "total_charge": 0, "method": {"search": "A learned potential (OrbMol-v2), with a correction for the solvent that we fitted to DFT, searched at random for the complexes, intermediates and saddles, with protons passing directly or by way of the other molecules. It kept only paths on which the named etchant breaks the named bond, though a water may bind the centre too, and which leave the cluster's other bonds whole. So an attack by another of the molecules, on another bond or on a capping group may be faster. Most of that search ran on a quicker network that we taught to copy the potential, which then refined the lowest. All structures are closed shells, so no path by way of radicals, or of the solid's own electrons and holes, was searched.", "structures_and_vibrations": "B3LYP-D4 in PySCF, in a C-PCM continuum of water with SMD's radii (but at least 2 Å for metals), then converged the lowest candidates, followed each saddle downhill to both its ends by relaxations in short steps, and gave the vibrations, by differences of its forces. Its basis is def2-SVP on H to F, and def2-TZVP on heavier atoms without the main groups' f functions, with diffuse functions on N, chalcogens and halogens. Every structure, vibration and energy here is from DFT or beyond. ", "energies": "Final energies are single points by PySCF, in the def2-TZVPD basis with density fitting, in SMD's continuum of water at 25 °C, with SMD18's radii for Br and I and at least 2 Å for each metal. Elements past Kr have def2's scalar-relativistic core potentials, and there is no other relativity, no spin–orbit coupling and no counterpoise correction. The second continuum is C-PCM, with 1.2 times the van der Waals radii (1.32 Å for H, and at least 2.4 Å for metals) and no surface tensions. The values in a vacuum are on the same structures. There most ions with two or more negative charges don't bind their last electrons, which only the basis holds in. CCSD(T) is a composite estimate of its basis limit in a vacuum, with ωB97M-V's solvation energy added: Hartree–Fock in quadruple zeta, MP2's correlation extrapolated from triple and quadruple zeta (both by PySCF), and Psi4's DLPNO-CCSD(T) less its local MP2 in triple zeta, with its normal cut-offs, but for a tight one on pairs and looser ones on triples. The bases are jun-cc-pV(n+d)Z for H, B to F and Al to Cl, cc-pwCVnZ for the d block, and aug-cc-pwCVnZ less its highest diffuse shell for the heavier p block, with core potentials from Cu on. The d block's outer cores and the heavier p block's d shells are correlated, and other cores are frozen. On 14 small reactions of ours, the local approximation was 0.014 eV (0.6% of their mean size) from canonical CCSD(T) on average, and at most 0.04 eV (3%), and bound every complex a little too weakly.", "charges_and_bond_orders": "Charges, Wiberg's bond orders (both in intrinsic atomic orbitals) and frontier levels are ωB97M-V's in SMD. Atoms are numbered by their lines in that point's own structure, and angles are in degrees.", "free_energies": "A free energy adds to each method's energy the zero-point and thermal terms of a rigid rotor and harmonic oscillator, with Grimme's free-rotor entropy for soft modes, at 1 mol/L. Each state is the lowest arrangement that was found for it, with no symmetry number or entropy of conformers, so values are for one bond. Changes of conformer and of hydrogen bonds, the moves of protons away from an intermediate's centre or within the reactants' and products' complexes, and a metal's uptake of water are all taken to be fast.", "barriers_and_rates": "The barrier is the largest rise in free energy along the path, from the separate reactants, their complex, or any intermediate that is reached before that rise's top. B3LYP-D4, with estimated thermal terms, judges which minima off the path are so reached. But where such a minimum seemed deep enough to raise the barrier, and its way in lay within about 30 kJ/mol of that top, ωB97M-V at 25 °C settles it for all methods. Every method's barrier is along the path that is lowest by ωB97M-V, which needn't be its own lowest. Rates are Eyring's, with no tunnelling or recrossing. The continuum is that of pure water at 25 °C at every temperature, which is a rough stand-in for a hot or concentrated bath, and its own entropy is counted in the energy. Bringing molecules together costs a gas's entropy here, so a barrier from the separate reactants probably grows too fast with temperature, by roughly 15 kJ/mol in 100 K, and these rates give no reliable activation energy."}, "known_errors": "These calculations missed their check against measurements, in every method. On 31 measured rates of molecules in water, ωB97M-V's barriers are 13 kJ/mol (17%) off on average, which is over a hundredfold in rate. It orders 49 of 53 clearly different pairs of molecules' rates rightly, but its differences are about as far off as the measured ones are large. Against 19 etch rates of Si, Ge and their compounds, each taken as one site's barrier, it's 27 kJ/mol (30%) off, and orders only 16 of 21 clear pairs rightly, so it doesn't predict selectivities. Its 22 activation energies are 30 kJ/mol (51%) too low on average. No molecule tested an oxidation, fluoride's attack on Si, or any bond of Si or Ge but Si–O, and nothing tested HfO₂, ZrO₂, a low-k film or any III–V compound but AlN. For bonds of Ge, ωB97M-V rightly makes SiGe slower than Si in TMAH, but with a barrier 40 kJ/mol (46%) too high. That of Ge in H₂O₂ is 57 (83%) too high, which wrongly makes it slower than Si there, though it really etches far faster. In our oxidations by peroxides, ωB97M-V is on average 14 kJ/mol (about 12% of the barrier) above CCSD(T) at 100 highest saddles whose O–O is over 1.7 Å, by up to 49, but on average level with it at 292 shorter ones. So a barrier with a long O–O is probably too high, and its choice between two mechanisms with unlike O–O lengths is unreliable. The products' complex is the lowest oxidised form that was found, which may lie further steps beyond the last saddle. In our own tests, three new searches in place of the one, with an earlier and less thorough way of following them up, moved 102 barriers by 4 kJ/mol (6%) on average, 13 of them by over 10, and by at most 26. Converging and vibrating the structures again in a triple-zeta basis on every atom moved 21 smaller cases' barriers by 1.2 kJ/mol (1.4%) on average, and by at most 4. The forces leave out the grid's response. Adding it, on a finer grid, moved 34 structures' free energies by 0.3 kJ/mol on average (0.4% of a typical barrier), and by at most 3.", "separate_reactants": {"about": "The zero of every level is the cluster alone at 1 mol/L, and the etchant together with its waters at 1 mol/L, each in the continuum.", "cluster": {"centre": "Ge2", "centre's_charge": 0.05, "centre's_neighbours": [{"atoms": "Ge2–Si3", "group": "SiH₃, which leaves", "length_ang": 2.391, "bond_order": 1.0, "charge": 0.44}, {"atoms": "Ge2–Si1", "group": "SiH₃", "length_ang": 2.391, "bond_order": 1.0, "charge": 0.44, "angle_from_the_leaving_atom": 111}, {"atoms": "Ge2–H7", "group": "H", "length_ang": 1.545, "bond_order": 0.97, "charge": -0.07, "angle_from_the_leaving_atom": 109}, {"atoms": "Ge2–H8", "group": "H", "length_ang": 1.545, "bond_order": 0.97, "charge": -0.07, "angle_from_the_leaving_atom": 109}], "highest_filled_eV": -9.633, "lowest_empty_eV": 1.108}, "etchant_with_its_waters": {"molecules": "H₂O₂ + 4 H₂O", "highest_filled_eV": -10.653}}, "mechanism": "oxidation in several steps", "lowest_path_found": [{"point": "the reactants' complex", "molecules": "GeSi₂H₈ + H₂O₂ + 4 H₂O", "free_energy_at_25_C_kJ_per_mol": {"ωB97M-V": 27.4, "PBE0-D3(BJ)": 26.6, "r²SCAN-D4": 27.3, "LC-ωPBE-D3(BJ)": 26.6, "ωB97M-V in C-PCM": 37.2}, "energy_without_thermal_terms_by_ωB97M-V_kJ_per_mol": -21.4, "centre": "Ge2", "centre's_charge": 0.04, "centre's_neighbours": [{"atoms": "Ge2–Si3", "group": "SiH₃, which leaves", "length_ang": 2.391, "bond_order": 1.0, "charge": 0.43}, {"atoms": "Ge2–Si1", "group": "SiH₃", "length_ang": 2.391, "bond_order": 1.0, "charge": 0.44, "angle_from_the_leaving_atom": 112}, {"atoms": "Ge2–H13", "group": "H", "length_ang": 1.542, "bond_order": 0.97, "charge": -0.07, "angle_from_the_leaving_atom": 110}, {"atoms": "Ge2–H14", "group": "H", "length_ang": 1.546, "bond_order": 0.97, "charge": -0.07, "angle_from_the_leaving_atom": 109}]}, {"point": "held point 1", "what": "No clearly lower saddle was found for this part, in which Si3–O5 forms. So B3LYP-D4 held that bond at a series of lengths, and relaxed each structure from its neighbour, starting from an arrangement that the learned potential had searched for. All of that scan lies under a minimum with the bond whole, in another arrangement, so this is that minimum, with the bond held. Any barrier between the two arrangements isn't counted.", "scan's_lengths_ang": [2.13, 2.2, 2.36, 2.52], "scan's_B3LYP-D4_energies_above_a_minimum_with_the_bond_whole_kJ_per_mol": [-0.7, -0.6, -0.6, -1.0], "free_energy_at_25_C_kJ_per_mol": {"ωB97M-V": 104.7, "PBE0-D3(BJ)": 97.4, "r²SCAN-D4": 88.6, "LC-ωPBE-D3(BJ)": 106.2, "ωB97M-V in C-PCM": 111.3}, "energy_without_thermal_terms_by_ωB97M-V_kJ_per_mol": 48.5, "centre": "Ge2", "centre's_charge": 0.02, "centre's_neighbours": [{"atoms": "Ge2–Si3", "group": "SiH₃(O), which leaves", "length_ang": 2.396, "bond_order": 0.96, "charge": 0.53}, {"atoms": "Ge2–Si1", "group": "SiH₃", "length_ang": 2.392, "bond_order": 1.01, "charge": 0.43, "angle_from_the_leaving_atom": 111}, {"atoms": "Ge2–H13", "group": "H", "length_ang": 1.55, "bond_order": 0.96, "charge": -0.08, "angle_from_the_leaving_atom": 112}, {"atoms": "Ge2–H14", "group": "H", "length_ang": 1.554, "bond_order": 0.95, "charge": -0.1, "angle_from_the_leaving_atom": 114}], "other_changing_bonds": [{"atoms": "Si3–O5", "length_ang": 2.133, "bond_order": 0.23}]}, {"point": "intermediate 1", "what": "an intermediate with the bond whole", "molecules": "GeSi₂H₉O₂⁻ + H₃O⁺ + 3 H₂O", "free_energy_at_25_C_kJ_per_mol": {"ωB97M-V": 103.8, "PBE0-D3(BJ)": 96.5, "r²SCAN-D4": 87.8, "LC-ωPBE-D3(BJ)": 105.4, "ωB97M-V in C-PCM": 110.5}, "energy_without_thermal_terms_by_ωB97M-V_kJ_per_mol": 48.5, "centre": "Ge2", "centre's_charge": 0.02, "centre's_neighbours": [{"atoms": "Ge2–Si3", "group": "SiH₃(O), which leaves", "length_ang": 2.396, "bond_order": 0.96, "charge": 0.53}, {"atoms": "Ge2–Si1", "group": "SiH₃", "length_ang": 2.392, "bond_order": 1.01, "charge": 0.43, "angle_from_the_leaving_atom": 111}, {"atoms": "Ge2–H13", "group": "H", "length_ang": 1.55, "bond_order": 0.96, "charge": -0.08, "angle_from_the_leaving_atom": 112}, {"atoms": "Ge2–H14", "group": "H", "length_ang": 1.554, "bond_order": 0.95, "charge": -0.1, "angle_from_the_leaving_atom": 114}]}, {"point": "saddle 1", "what": "Between the two ends of its descents, Ge2–O4 forms, Ge2–Si3 breaks, O4–O5 breaks and H21 moves from O6 to O5.", "unstable_mode_per_cm": "182i", "that_mode_mostly_changes": ["O4–O5", "Ge2–O4"], "free_energy_at_25_C_kJ_per_mol": {"ωB97M-V": 120.1, "PBE0-D3(BJ)": 107.2, "r²SCAN-D4": 85.6, "LC-ωPBE-D3(BJ)": 134.1, "ωB97M-V in C-PCM": 130.9}, "energy_without_thermal_terms_by_ωB97M-V_kJ_per_mol": 68.5, "centre": "Ge2", "centre's_charge": -0.09, "centre's_neighbours": [{"atoms": "Ge2–Si3", "group": "SiH₃(O), which leaves", "length_ang": 2.555, "bond_order": 0.64, "charge": 0.74}, {"atoms": "Ge2–Si1", "group": "SiH₃", "length_ang": 2.399, "bond_order": 1.01, "charge": 0.4, "angle_from_the_leaving_atom": 119}, {"atoms": "Ge2–O4", "group": "O(O)(Si)", "length_ang": 2.727, "bond_order": 0.11, "charge": -0.55, "hydrogen_bonds_accepted": 1, "angle_from_the_leaving_atom": 39}, {"atoms": "Ge2–H13", "group": "H", "length_ang": 1.565, "bond_order": 0.95, "charge": -0.11, "angle_from_the_leaving_atom": 119}, {"atoms": "Ge2–H14", "group": "H", "length_ang": 1.567, "bond_order": 0.95, "charge": -0.11, "angle_from_the_leaving_atom": 105}], "other_changing_bonds": [{"atoms": "Si3–O4", "length_ang": 1.77, "bond_order": 0.54}, {"atoms": "O4–O5", "length_ang": 1.546, "bond_order": 0.89}, {"atoms": "O5–H21", "length_ang": 1.571, "bond_order": 0.16}, {"atoms": "O6–H21", "length_ang": 1.021, "bond_order": 0.67}]}, {"point": "the products' complex", "molecules": "GeSi₂H₈O + 5 H₂O", "free_energy_at_25_C_kJ_per_mol": {"ωB97M-V": -397.7, "PBE0-D3(BJ)": -378.7, "r²SCAN-D4": -387.6, "LC-ωPBE-D3(BJ)": -392.0, "ωB97M-V in C-PCM": -390.3}, "energy_without_thermal_terms_by_ωB97M-V_kJ_per_mol": -451.0, "centre": "Ge2", "centre's_charge": 0.64, "centre's_neighbours": [{"atoms": "Ge2–Si3", "group": "SiH₃(O), which leaves", "length_ang": 3.179, "bond_order": 0, "charge": 1.0}, {"atoms": "Ge2–Si1", "group": "SiH₃", "length_ang": 2.394, "bond_order": 0.97, "charge": 0.43}, {"atoms": "Ge2–O4", "group": "O(Si)", "length_ang": 1.856, "bond_order": 0.66, "charge": -0.95, "hydrogen_bonds_accepted": 2}, {"atoms": "Ge2–H13", "group": "H", "length_ang": 1.534, "bond_order": 0.95, "charge": -0.07}, {"atoms": "Ge2–H14", "group": "H", "length_ang": 1.541, "bond_order": 0.94, "charge": -0.08}]}], "barrier": {"at_25_C_kJ_per_mol": {"ωB97M-V": 120.1, "PBE0-D3(BJ)": 107.2, "r²SCAN-D4": 88.6, "LC-ωPBE-D3(BJ)": 134.1, "ωB97M-V in C-PCM": 130.9}, "range_over_the_methods_kJ_per_mol": 45.5, "that_range_as_percent_of_ωB97M-V's_barrier": 38, "by_ωB97M-V_it_runs": "from the separate reactants to saddle 1", "its_parts_by_ωB97M-V_kJ_per_mol": {"energy_in_a_vacuum": 82.8, "the_continuum": -14.3, "zero_point_energy": -0.7, "thermal_enthalpy": -1.0, "minus_T_times_entropy": 53.2}, "the_same_rise_by_the_structures'_B3LYP-D4_kJ_per_mol": 123.1}, "rates": [{"celsius": 25, "barrier_by_ωB97M-V_kJ_per_mol": 120.1, "log10_of_the_rate_per_second_with_1_mol_per_L_of_etchant": {"ωB97M-V": -8.2, "PBE0-D3(BJ)": -6.0, "r²SCAN-D4": -2.7, "LC-ωPBE-D3(BJ)": -10.7, "ωB97M-V in C-PCM": -10.1}, "log10_of_the_dilute_rate_constant_from_the_separate_reactants_by_ωB97M-V_L_per_mol_s": -8.2}, {"celsius": 80, "barrier_by_ωB97M-V_kJ_per_mol": 130.5, "log10_of_the_rate_per_second_with_1_mol_per_L_of_etchant": {"ωB97M-V": -6.4, "PBE0-D3(BJ)": -4.5, "r²SCAN-D4": -1.9, "LC-ωPBE-D3(BJ)": -8.5, "ωB97M-V in C-PCM": -8.0}}], "another_path": {"mechanism": "oxidation in one step", "points": ["the reactants' complex", {"point": "saddle 2", "what": "Between the two ends of its descents, Ge2–O5 forms, Si3–O5 forms, Ge2–Si3 breaks, O4–O5 breaks, H22 moves from O7 to O4, H26 moves from O9 to O7 and H27 moves from O5 to O9.", "unstable_mode_per_cm": "532i", "that_mode_mostly_changes": ["O4–O5", "Ge2–O5"], "free_energy_at_25_C_kJ_per_mol": {"ωB97M-V": 137.9, "PBE0-D3(BJ)": 120.7, "r²SCAN-D4": 86.1, "LC-ωPBE-D3(BJ)": 159.7, "ωB97M-V in C-PCM": 143.5}, "energy_without_thermal_terms_by_ωB97M-V_kJ_per_mol": 85.0, "centre": "Ge2", "centre's_charge": 0.02, "centre's_neighbours": [{"atoms": "Ge2–Si3", "group": "SiH₃(O), which leaves", "length_ang": 2.527, "bond_order": 0.69, "charge": 0.68}, {"atoms": "Ge2–Si1", "group": "SiH₃", "length_ang": 2.389, "bond_order": 0.99, "charge": 0.42, "angle_from_the_leaving_atom": 127}, {"atoms": "Ge2–O5", "group": "O(O)(Si)", "length_ang": 2.613, "bond_order": 0.17, "charge": -0.56, "hydrogen_bonds_accepted": 1, "angle_from_the_leaving_atom": 41}, {"atoms": "Ge2–H13", "group": "H", "length_ang": 1.556, "bond_order": 0.95, "charge": -0.09, "angle_from_the_leaving_atom": 101}, {"atoms": "Ge2–H14", "group": "H", "length_ang": 1.555, "bond_order": 0.95, "charge": -0.09, "angle_from_the_leaving_atom": 105}], "other_changing_bonds": [{"atoms": "Si3–O5", "length_ang": 1.819, "bond_order": 0.45}, {"atoms": "O4–O5", "length_ang": 1.656, "bond_order": 0.77}, {"atoms": "O9–H27", "length_ang": 1.023, "bond_order": 0.67}]}, "the products' complex"], "barrier_at_25_C_kJ_per_mol": {"ωB97M-V": 137.9, "PBE0-D3(BJ)": 120.7, "r²SCAN-D4": 86.1, "LC-ωPBE-D3(BJ)": 159.7, "ωB97M-V in C-PCM": 143.5}}, "net_reaction": {"about": "That bond's reaction with the neutral reagent, between separate molecules in the continuum with no explicit water, each at 1 mol/L but for water, which is pure. The path's own products may differ from these, as by taking up water. Against eight measured equilibria, ωB97M-V's net reactions are 28 kJ/mol (109%) too favourable for the four in which HF replaces a borate's OH, and 6 (47%) off on average for the rest.", "smiles": "OO + [SiH3][GeH2][SiH3] >> O + [SiH3][O][GeH2][SiH3]", "free_energy_at_25_C_kJ_per_mol": {"ωB97M-V": -418.4, "PBE0-D3(BJ)": -397.1, "r²SCAN-D4": -407.7, "LC-ωPBE-D3(BJ)": -411.7, "CCSD(T)": -424.4, "ωB97M-V in C-PCM": -416.4}, "energy_without_thermal_terms_by_ωB97M-V_kJ_per_mol": -433.1}, "other_saddles_or_held_points": {"about": "These are the structures' own B3LYP-D4 energies, with no thermal terms, above the reactants' complex. None is on the paths above.", "list": [{"between": ["the products' complex", "an intermediate with the bond broken and nothing in its place"], "is_a_saddle": true, "energy_kJ_per_mol": 95.5, "changing_bonds_ang": ["Ge–O 2.83", "O–O 1.57"]}, {"between": ["the reactants' complex", "an intermediate with the bond broken and nothing in its place"], "is_a_saddle": true, "energy_kJ_per_mol": 113.6, "changing_bonds_ang": ["Ge–Si 2.75"]}]}, "starts_in_the_search": 8439, "series": ["Ge–SiH₃, with H or SiH₃ on the centre, in which what changes is the number of SiH₃ groups on the centre", "Ge(SiH₃)–SiH₃, with H or OH on the centre, in which what changes is the number of OH groups on the centre", "Ge(SiH₃)–SiH₃, with H or F on the centre, in which what changes is the number of F groups on the centre", "MH₂ with two M′H₃ groups, one of which leaves, in which what changes is the elements M and M′", "GeH₂(SiH₃)–SiH₃ with each etchant"], "structures_ang": {"the separate cluster": ["Si -1.481 -1.152 -0.720", "Ge -0.502 0.791 0.270", "Si 1.864 0.550 0.514", "H -1.223 -2.344 0.131", "H -2.951 -0.991 -0.875", "H -0.888 -1.396 -2.061", "H -0.806 2.025 -0.609", "H -1.141 1.042 1.655", "H 2.465 1.764 1.126", "H 2.170 -0.618 1.382", "H 2.494 0.328 -0.813"], "the reactants' complex": ["Si -1.442 -2.518 1.913", "Ge -2.048 -1.038 0.137", "Si -2.568 1.159 0.923", "O 2.365 2.419 -0.628", "O 0.998 2.344 -0.173", "O 1.389 0.454 1.649", "O 1.955 -1.565 -0.093", "O -0.242 1.424 -2.499", "O 2.172 0.188 -2.222", "H -0.352 -1.923 2.730", "H -2.611 -2.759 2.799", "H -0.974 -3.825 1.381", "H -0.900 -0.971 -0.890", "H -3.283 -1.611 -0.596", "H -2.824 2.082 -0.214", "H -1.449 1.704 1.733", "H -3.785 1.114 1.776", "H 2.430 1.643 -1.245", "H 1.053 1.656 0.557", "H 0.627 0.213 2.197", "H 1.576 -0.342 1.087", "H 2.820 -1.969 0.069", "H 2.074 -1.022 -0.909", "H 0.022 1.788 -1.623", "H -0.985 0.832 -2.311", "H 1.280 0.488 -2.527", "H 2.699 0.036 -3.022"], "held point 1": ["Si 3.355 0.950 1.818", "Ge 1.085 1.688 1.980", "Si 0.287 2.435 -0.151", "O -1.713 0.218 0.478", "O -0.570 0.494 -0.375", "O -1.204 -0.338 -2.804", "O -0.938 -2.664 -1.783", "O 0.902 -1.689 -0.316", "O -2.759 -2.283 -0.012", "H 4.215 2.045 1.292", "H 3.909 0.530 3.134", "H 3.465 -0.203 0.886", "H 1.037 2.811 3.048", "H 0.265 0.509 2.575", "H 0.975 3.805 -0.112", "H -1.122 2.907 -0.254", "H 0.975 1.899 -1.362", "H -1.317 0.168 1.369", "H 0.403 -0.814 -0.244", "H -1.027 0.084 -1.906", "H -2.113 -0.096 -3.038", "H -1.083 -1.802 -2.332", "H -1.722 -2.646 -1.123", "H 0.944 -2.047 0.583", "H -0.128 -2.410 -1.188", "H -2.457 -1.360 0.185", "H -3.664 -2.196 -0.349"], "intermediate 1": ["Si 3.355 0.950 1.818", "Ge 1.085 1.688 1.980", "Si 0.287 2.435 -0.151", "O -1.713 0.218 0.478", "O -0.570 0.494 -0.375", "O -1.204 -0.338 -2.804", "O -0.938 -2.664 -1.783", "O 0.902 -1.689 -0.316", "O -2.759 -2.283 -0.012", "H 4.215 2.045 1.292", "H 3.909 0.530 3.134", "H 3.465 -0.203 0.886", "H 1.037 2.811 3.048", "H 0.265 0.509 2.575", "H 0.975 3.805 -0.112", "H -1.122 2.907 -0.254", "H 0.975 1.899 -1.362", "H -1.317 0.168 1.369", "H 0.403 -0.814 -0.244", "H -1.027 0.084 -1.906", "H -2.113 -0.096 -3.038", "H -1.083 -1.802 -2.332", "H -1.722 -2.646 -1.123", "H 0.944 -2.047 0.583", "H -0.128 -2.410 -1.188", "H -2.457 -1.360 0.185", "H -3.664 -2.196 -0.349"], "saddle 1": ["Si -2.548 -2.420 -1.377", "Ge -0.272 -1.673 -1.499", "Si 1.211 -1.916 0.568", "O 0.124 -0.577 0.967", "O 0.401 0.148 2.304", "O 1.513 2.211 1.213", "O -1.854 1.244 0.144", "O -0.569 3.547 0.660", "O 2.227 1.371 -1.130", "H -2.608 -3.801 -0.817", "H -3.356 -1.555 -0.472", "H -3.263 -2.460 -2.686", "H -0.325 -0.292 -2.233", "H 0.383 -2.614 -2.567", "H 1.781 -1.842 1.994", "H 0.986 -3.406 0.558", "H 2.467 -1.643 -0.202", "H 1.823 1.869 0.302", "H 1.044 -0.476 2.709", "H 0.697 2.826 1.026", "H 1.135 1.404 1.713", "H -1.175 0.571 0.374", "H -2.011 1.116 -0.804", "H -1.147 2.760 0.461", "H -0.973 3.989 1.424", "H 2.861 0.637 -1.066", "H 1.448 0.982 -1.563"], "the products' complex": ["Si -2.653 -1.224 -1.724", "Ge -0.306 -0.823 -1.977", "Si 1.031 -2.785 0.137", "O 0.477 -1.308 -0.366", "O 1.425 1.018 2.948", "O 2.285 0.820 0.360", "O -0.893 0.109 1.699", "O -1.511 2.318 0.215", "O 0.994 3.073 -0.577", "H -2.868 -2.668 -1.456", "H -3.179 -0.423 -0.594", "H -3.347 -0.841 -2.980", "H 0.109 0.645 -2.134", "H 0.383 -1.717 -3.027", "H 1.573 -2.607 1.504", "H -0.074 -3.776 0.157", "H 2.098 -3.275 -0.772", "H 0.983 3.104 -1.546", "H 1.877 0.360 3.496", "H 1.849 0.948 2.054", "H 1.701 0.089 0.074", "H -0.451 -0.417 1.002", "H -0.146 0.411 2.266", "H -1.334 1.529 0.791", "H -1.953 2.960 0.791", "H 1.866 1.630 -0.023", "H 0.064 2.850 -0.319"], "saddle 2": ["Si -2.257 -1.029 1.806", "Ge -0.277 -2.344 1.564", "Si 1.992 -1.531 0.807", "O 1.433 1.279 0.100", "O 0.803 -0.170 0.597", "O -0.881 2.699 0.427", "O 1.693 0.882 -2.591", "O -2.190 1.487 -1.579", "O -0.409 -0.315 -1.696", "H -3.383 -1.788 2.422", "H -1.980 0.147 2.675", "H -2.722 -0.527 0.488", "H 0.062 -2.936 2.963", "H -0.592 -3.573 0.665", "H 2.903 -0.747 1.697", "H 2.461 -1.539 -0.612", "H 2.483 -2.934 1.187", "H 2.079 1.422 0.814", "H -0.001 2.250 0.341", "H -0.696 3.645 0.328", "H -1.778 2.043 -0.859", "H 1.864 1.091 -1.640", "H 2.415 0.293 -2.861", "H -1.167 0.399 -1.696", "H -2.192 2.046 -2.372", "H 0.364 0.084 -2.228", "H -0.028 -0.333 -0.746"]}, "run_times": ["search by a learned potential (OrbMol-v2) plus a model of solvation (27 atoms): 558 s on 32 vCPUs (AMD EPYC).", "convergence of saddles, with the descents to their ends, by B3LYP-D4 in C-PCM water, in PySCF, 5 runs (27 atoms): 857 to 1,823 s each on 8 vCPUs (AMD EPYC).", "relaxation of the lowest candidates by B3LYP-D4 in C-PCM water, in PySCF, 3 runs (27 atoms): 376 to 509 s each on 8 vCPUs (AMD EPYC).", "vibrations by B3LYP-D4 in C-PCM water, in PySCF, 5 runs (27 atoms): 795 to 1,082 s each on 16 vCPUs (AMD EPYC, Intel Xeon).", "def2-TZVPD single points in PySCF, in four functionals in SMD water, and in ωB97M-V also in C-PCM and a vacuum, 11 runs (3 to 27 atoms): 18 to 1,226 s each on 4 vCPUs (AMD EPYC, Intel Xeon).", "search by a learned potential (OrbMol-v2) plus a model of solvation, 5 runs (11 to 27 atoms): 19 to 790 s each on 16 vCPUs (AMD EPYC, Intel Xeon).", "relaxed scan of a bond by B3LYP-D4 in C-PCM water, in PySCF (27 atoms): 173 s on 8 vCPUs (Intel Xeon).", "relaxation of the lowest candidates by B3LYP-D4 in C-PCM water, in PySCF, 5 runs (3 to 16 atoms): 17 to 161 s each on 4 vCPUs (AMD EPYC).", "vibrations by B3LYP-D4 in C-PCM water, in PySCF, 5 runs (3 to 16 atoms): 7 to 370 s each on 4 vCPUs (AMD EPYC).", "search by a learned potential (OrbMol-v2) plus a model of solvation, 2 runs (3 to 4 atoms): 10 to 60 s each on 4 vCPUs (AMD EPYC)."]}